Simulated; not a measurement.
{"formula": "BaLa2Se4", "space_group": "Cmcm", "property": "orbital make-up of the electronic states", "method": {"name": "r²SCAN+rVV10, with Löwdin's projections of the states", "program": "our DFT code", "known_error": "In our tests on 61 crystals, our DFT code and VASP agreed within 0.05 eV on a centre and 1 point on a share nine times in ten, but another choice of orbitals often changes a share by 10 to 60% of itself, and typically moves a centre by 0.1 eV, or by 0.3 for an early metal's d and 0.7 for a metal's p."}, "notes": ["Our DFT code projects the states on free atoms' orbitals, made orthogonal by Löwdin's method, and our own script averages over energy, so counts and shares are approximate.", "A shell's centre is the mean energy of the middle 80% of its filled states, over all its element's atoms, and its marks are the means around their 10% and 90% points. Its count includes its share of the bonds, so a formally empty shell has one too.", "Energies are from the valence-band top, and states are counted down to −12 eV, or −17 for Ba 5p, La 5d and Se 4p. A shell may have gaps between its marks, so its centre is a mean and needn't be a level. Weight in a distant band can pull a mark far out, and the centre too.", "The shares of the highest filled and the lowest empty state are means over any states that are degenerate with them. Those within 0.3 eV can differ, since a flatter band nearby can outweigh that state.", "The rest of the states lies in shells that aren't named, such as most elements' outer s, or in no orbital, as between the atoms. Most metals' empty p shells aren't projected on, so their neighbours' counts and shares take in part of that weight.", "The empty d shell of Ba is projected on for the shares, and not for the counts.", "The d shells of Ba and La are wide enough to take in part of the neighbours' states, so their weight in the filled states can be too high.", "The f shell of La is empty in the free atom, so its count is mixed in from other states, and its weight in the filled states depends much on the projection.", "r²SCAN puts the empty f levels of La too low, so their share of the lowest empty states can be too high.", "These states are calculated without spin–orbit coupling, which would split Ba 5p and Se 4p.", "The remaining notes are on the crystal's structure and ground state.", "The gap in r²SCAN+rVV10 is typically 20 to 30% too narrow, by our tests."], "caution": "The crystal's structure or ground state is in some doubt; see the notes after the results.", "values": {"filled_shells": {"Ba 5p": {"electrons_per_atom": 6.0, "centre_eV": -12.17, "lower_mark_eV": -12.6, "upper_mark_eV": -11.0}, "La 5d": {"electrons_per_atom": 1.8, "centre_eV": null, "lower_mark_eV": null, "upper_mark_eV": -0.8}, "La 4f": {"electrons_per_atom": 0.2, "centre_eV": -0.86, "lower_mark_eV": -3.2, "upper_mark_eV": -0.2}, "Se 4p": {"electrons_per_atom": 4.9, "centre_eV": -1.33, "lower_mark_eV": -2.4, "upper_mark_eV": -0.4}}, "shares_within_0.3_eV_of_the_valence_band_top_percent": {"Se 4p": 87, "La 4f": 5, "La 5d": 4, "Ba 5d": 2, "the rest": 2}, "shares_within_0.3_eV_of_the_conduction_band_bottom_percent": {"La 5d": 74, "Ba 5d": 11, "Se 4p": 6, "La 4f": 4, "the rest": 4}, "shares_of_the_highest_filled_state_percent": {"Se 4p": 86, "La 4f": 9, "Ba 5d": 2, "La 5d": 1, "the rest": 2}, "shares_of_the_lowest_empty_state_percent": {"La 5d": 75, "Ba 5d": 15, "Se 4p": 5, "La 4f": 2, "the rest": 4}}, "structure": {"cell": {"a": 4.364, "b": 14.355, "c": 14.494}, "sites": [["Ba", "4c", 0, 0.1124, 0.25], ["La", "8f", 0, 0.3661, 0.0686], ["Se", "4a", 0, 0, 0], ["Se", "4c", 0, 0.4511, 0.25], ["Se", "8f", 0, 0.2688, 0.616]], "relaxed_in": "r²SCAN+rVV10", "starting_structure": "a calculated one from the Alexandria database"}, "ground_state": {"method": "r²SCAN+rVV10", "program": "our DFT code", "energy_above_hull_meV_per_atom": 39, "magnetic_order": "none"}, "notes_on_the_results": {"notes": ["Part of La 5d lies far down, among the s bands, which pull its lower mark down to −10.6 eV, and can pull its centre too, which comes out at −2.51 eV, so neither is given as a value.", "The highest energy at which Ba 5p holds most of the states is −11.96 eV, and the next band begins 0.05 eV above that.", "The remaining notes are on the crystal's structure and ground state.", "The crystal lies 39 meV per atom above another structure of this formula, one from the Materials Project in space group I-42d."]}, "run_times": {"this_property": ["Our DFT code, r²SCAN+rVV10 single point with density of states, 2 runs (14 atoms, 108 k-points, 676-point k-mesh for the density of states): 59 to 68 s each on 16 vCPUs (AMD EPYC).", "Of these, the runs added for the analysis of the shells (methods run: r²SCAN+rVV10) used 16 vCPU-minutes.", "Of these, the runs added for the analysis of the band edges (methods run: r²SCAN+rVV10) used 18 vCPU-minutes.", "A calculation may also rest on runs that weren't added for it."]}}